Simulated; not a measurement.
{"formula": "Sr4Ca3Mg", "space_group": "P4/mmm", "property": "surface energy and work function", "of": {"face": "(1 0 1)", "termination": "half a plane of Mg, with Sr at 0.55 Å beneath it as cut"}, "method": {"name": "r²SCAN on a slab", "program": "dft", "known_error": "In our r²SCAN tests, work functions were 0.2 eV too low on average and up to 0.7 (37 faces of 16 crystals), and five elements' mean surface energies within 21% of measurement; compounds' are untested."}, "notes": ["The surface stress is rough: in our test on one face of a metal, it went from 0.8 to 1.9 N/m with the mesh and the thickness.", "The cut leaves half of one plane on each side, and a face that ends in a whole plane can have very different values.", "The cut breaks 13.2 Sr–Ca (4.11 to 4.12 Å), 4.4 Sr–Mg (3.62 Å), 4.4 Sr–Sr (4.19 Å) and 3.3 Ca–Ca (4.19 Å) bonds per nm², for the two new faces together.", "The slab is bare and stoichiometric. A learned potential (PET-OMat) chose its cut and starting positions, from which r²SCAN relaxed it, with its middle held. A reconstruction may have been missed, and no other thickness was tried."], "values": {"surface_energy_J_per_m2": 0.51, "work_function_eV": 2.76, "tensile_surface_stress_averaged_over_directions_N_per_m": 0.3, "outer_atoms_move_out_from_slab_middle_A": {"Mg": -0.16}}, "structure": {"cell": {"a": 4.19, "c": 21.239}, "sites": [["Sr", "2g", 0, 0, 0.1338], ["Sr", "2g", 0, 0, 0.4023], ["Ca", "1c", 0.5, 0.5, 0], ["Ca", "2h", 0.5, 0.5, 0.2677], ["Mg", "1d", 0.5, 0.5, 0.5]], "relaxed_in": "r²SCAN", "starting_structure": "a calculated one from the Alexandria database", "slab": {"atoms": 48, "thickness_A": 12.3, "surface_cell": {"a": 4.19, "b": 43.3, "gamma": 90.0}}}, "ground_state": {"method": "r²SCAN", "program": "dft", "energy_above_hull_meV_per_atom": 38, "magnetic_order": "none"}, "notes_on_the_results": {"notes": ["Another cut of this face gives 0.51 J/m², as the mean of its two sides.", "Another cut of this face gives 0.52 J/m², as the mean of its two sides."]}, "run_times": {"this_property": ["The learned potential PET-OMat, first guess at the structure, which DFT may not use (8 atoms): 14 s on 4 vCPUs (AMD EPYC).", "The learned potential PET-OMat, screening and relaxations of candidate slabs, 3 runs (at most 112 atoms): from 32 s (1 face) to 3.9 min (15 faces) on 16 vCPUs, summing to 5.5 min.", "r²SCAN relaxation in a fixed cell, 9 runs (cell with vacuum): from 16 s (8 atoms, 81 k-points, 3 steps) to 3.1 min (24 atoms, 18 k-points, 6 steps) on 16 vCPUs (Intel Xeon), summing to 18 min.", "r²SCAN single point, 2 runs (8 atoms, 169 k-points, cell with vacuum): 33 to 34 s each on 4 vCPUs (Intel Xeon).", "r²SCAN single point, 11 runs: from 12 s (8 atoms, 676 k-points) to 3.3 min (48 atoms, 26 k-points, cell with vacuum) on 16 vCPUs, summing to 12 min.", "Together these used 9.7 vCPU-hours.", "These runs were for 9 cuts of its faces together."]}}